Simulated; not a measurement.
{"formula": "Li2PuZr2Se6", "space_group": "C2/m", "property": "electric field gradients and quadrupole couplings", "method": {"name": "r²SCAN", "program": "dft", "known_error": "In our tests on 74 crystals, none a known magnet or with a U, 83 quadrupole couplings lay typically 10% from the measured ones, but small ones can be far off, and in four salts with nearly degenerate d orbitals Fe's Mössbauer splittings were mostly 1.6 to 3 times too large."}, "notes": ["The gradients are for atoms at rest. Vzz is the tensor's principal value of largest size. A coupling is the size of eQVzz/h, for the isotope's tabulated quadrupole moment Q (Stone, IAEA, INDC(NDS)-0833, 2021). A site's number counts its element's sites in the structure's order.", "Spin–orbit coupling is left out, which can move the gradients at and beside Pu. In our tests it moved some heavy elements' by next to nothing, and Bi's in Bi₂Se₃ by over half.", "The gradients are those of the magnetic state, whose order, uneven filling of the orbitals or slight distortion can give a site a gradient or an asymmetry that the structure's symmetry forbids. Where it makes a site's atoms differ, the largest is given. An NQR line leaves out the hyperfine field of that order, which would split it.", "The remaining notes are on the crystal's structure and ground state.", "A partly filled 5f shell has several states in r²SCAN, and a calculation can end in one that is up to 0.1 eV per atom above the lowest, with another gap and another ranking of the magnetic orders. In our tests, r²SCAN's volumes for metals with moments on plutonium ran from 6% too small to 10% too large.", "The ground state's moments on plutonium are the spins alone, without the orbital moments that spin–orbit coupling brings. The real moments on plutonium, and their order, may be quite different, and in many such metals they vanish.", "DFT can miss strong correlation in the 5f bands of plutonium, so the real states at the Fermi level may be quite different.", "r²SCAN can give a metal moments that are too large, or that the real one lacks, and can choose the wrong order."], "caution": "Some of these results are doubtful; see the notes after them.", "values": {"sites": {"Li": {"Vzz_1e21_V_per_m2": 0.03}, "Pu": {"Vzz_1e21_V_per_m2": null}, "Zr": {"Vzz_1e21_V_per_m2": 1.55, "asymmetry": 0.95, "isotope": "91Zr", "quadrupole_coupling_size_MHz": 6.62, "highest_NQR_line_MHz": 1.77}, "Se1": {"Vzz_1e21_V_per_m2": -4.86, "asymmetry": 0.03}, "Se2": {"Vzz_1e21_V_per_m2": 2.98, "asymmetry": 0.52}}}, "structure": {"cell": {"a": 6.763, "b": 11.954, "c": 6.879, "beta": 109.64}, "sites": [["Li", "4g", 0, 0.1648, 0], ["Pu", "2c", 0, 0, 0.5], ["Zr", "4h", 0, 0.335, 0.5], ["Se", "4i", 0.2692, 0, 0.2511], ["Se", "8j", 0.2449, 0.3213, 0.2549]], "relaxed_in": "r²SCAN", "starting_structure": "a calculated one from the Alexandria database"}, "ground_state": {"method": "r²SCAN", "program": "dft", "energy_above_hull_meV_per_atom": 37, "magnetic_order": "antiferromagnetic"}, "notes_on_the_results": {"notes": ["In 10²¹ V/m², Vzz comes out as +20.5 (asymmetry 0.90) at Pu. That isn't given as a value, since the f shell may be partly filled, and this calculation can't be relied on for which of its orbitals are filled.", "At Zr, Se1 and Se2, a coarser mesh of k-points may change the gradient by up to a quarter, or by 0.04 × 10²¹ V/m² where it is small.", "At Li the asymmetry comes out as 0.16, with Vzz at 79° to its shortest bond (to Se), and 7Li's coupling and highest NQR line as 0.025 and 0.012 MHz. Only Vzz is given as a value, and it shows only that the gradient is near zero, since in a metal so small a one may be mostly the k-mesh's noise.", "Where the asymmetry is near 1, Vzz's sign and axis say little."]}, "run_times": {"this_property": ["r²SCAN single point with electric field gradients, 2 runs (22 atoms, spin-polarised): 4.0 min (245 k-points) and 5.0 min (384 k-points) on 16 vCPUs (Intel Xeon)."]}}